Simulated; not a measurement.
{"formula": "Ti6MnGa2", "space_group": "P-62m", "property": "plasma frequency and Fermi velocity", "method": {"name": "r²SCAN", "program": "The DFT code and BoltzTraP2 26.3.1", "known_error": "In our tests on 28 metals, its plasma frequencies missed the measured ones by 13% in the median and were mostly too high, most of all in the magnets Fe and FeSn, at 1.7 and 2.6 times the measured."}, "notes": ["BoltzTraP2 interpolated the bands from 320 irreducible k-points. The sums over the Fermi surface are at 300 K, without spin–orbit coupling, averaged over magnetic domains. The plasma frequency is Drude's, unscreened. All electrons are taken to have one mean free path λ, which isn't calculated. Correlations that make electrons heavier are left out.", "These are the figures of the magnetic order that is given, and can change much with that order.", "The remaining notes are on the crystal's structure and ground state.", "r²SCAN can give a metal moments that are too large, or that the real one lacks, and can choose the wrong order."], "caution": "The crystal's structure or ground state is in some doubt; see the notes after the results.", "values": {"plasma_frequency_eV": 1.46, "rms_fermi_velocity_1e5_m_per_s": 1.16, "resistivity_times_mean_free_path_1e-16_ohm_m2": 29.0, "lowest_plasma_frequency_eV": 1.25, "highest_plasma_frequency_eV": 1.81, "resistivity_times_mean_free_path_along_best_axis_1e-16_ohm_m2": 21.2, "resistivity_times_mean_free_path_along_worst_axis_1e-16_ohm_m2": 35.6}, "structure": {"cell": {"a": 7.347, "c": 3.118}, "sites": [["Ti", "3f", 0.3821, 0, 0], ["Ti", "3g", 0.7389, 0, 0.5], ["Mn", "1a", 0, 0, 0], ["Ga", "2d", "1/3", "2/3", 0.5]], "relaxed_in": "r²SCAN", "starting_structure": "a calculated one from the Alexandria database"}, "ground_state": {"method": "r²SCAN", "program": "dft", "energy_above_hull_meV_per_atom": 47, "magnetic_order": "antiferromagnetic"}, "notes_on_the_results": {"notes": ["The plasma frequency is 1.25 eV in the ab plane and 1.81 along c, with a root mean square of 1.46. On their own k-mesh, these sums have 0.99 states per eV and atom at the Fermi level.", "The resistivity times λ is 35.6 × 10⁻¹⁶ Ω m² in the ab plane and 21.2 along c, with a harmonic mean of 29.0.", "The remaining notes are on the crystal's structure and ground state.", "In its magnetic order, a distortion shifts atoms by up to 0.01 Å, which is averaged out in the structure that is given."]}, "run_times": {"this_property": ["r²SCAN single point with band energies, 5 runs (18 atoms, 300 k-points, spin-polarised): from 79 s (bands at 54 k-points) to 3.0 min (bands at 320 k-points) on 16 vCPUs (AMD EPYC), summing to 10 min.", "BoltzTraP2, band interpolation and Boltzmann transport, 3 runs (18 atoms): from 5 s (22 bands, 54 irreducible k-points) to 6 s (24 bands, 320 irreducible k-points) on 4 vCPUs (AMD EPYC), summing to 17 s.", "Together these used 2.8 vCPU-hours."]}}